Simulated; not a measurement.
{"formula": "Yb3TaO6", "space_group": "C2/m", "property": "plasma frequency and Fermi velocity", "method": {"name": "r²SCAN", "program": "The DFT code and BoltzTraP2 26.3.1", "known_error": "In our tests on 28 metals, its plasma frequencies missed the measured ones by 13% in the median and were mostly too high, most of all in the magnets Fe and FeSn, at 1.7 and 2.6 times the measured."}, "notes": ["BoltzTraP2 interpolated the bands from 1098 irreducible k-points. The sums over the Fermi surface are at 300 K, without spin–orbit coupling. The plasma frequency is Drude's, unscreened. All electrons are taken to have one mean free path λ, which isn't calculated. Correlations that make electrons heavier are left out.", "These are the figures of the magnetic order that is given, and can change much with that order.", "The remaining notes are on the crystal's structure and ground state.", "r²SCAN binds trivalent Yb too weakly, by about 0.6 eV for each Yb atom beyond its usual error, and divalent YbCl₂ by 0.4, in our tests against measurement. It also puts Yb's filled 4f levels too high, which narrows the gap of a compound of divalent Yb or closes it.", "r²SCAN can give a metal moments that are too large, or that the real one lacks, and can choose the wrong order."], "caution": "The crystal's structure or ground state is in some doubt; see the notes after the results.", "values": {"plasma_frequency_eV": 0.38, "rms_fermi_velocity_1e5_m_per_s": 0.22, "resistivity_times_mean_free_path_1e-16_ohm_m2": 84.8, "lowest_plasma_frequency_eV": 0.27, "highest_plasma_frequency_eV": 0.51, "resistivity_times_mean_free_path_along_best_axis_1e-16_ohm_m2": 51.9, "resistivity_times_mean_free_path_along_worst_axis_1e-16_ohm_m2": 151, "spin_polarisation_of_current_percent": -100}, "structure": {"cell": {"a": 9.788, "b": 5.748, "c": 5.664, "beta": 123.73}, "sites": [["Yb", "2a", 0, 0, 0], ["Yb", "4i", 0.2479, 0, 0.7137], ["Ta", "2d", 0, 0.5, 0.5], ["O", "4i", 0.2736, 0, 0.1413], ["O", "8j", 0.0755, 0.2598, 0.3435]], "relaxed_in": "r²SCAN", "starting_structure": "a calculated one from the Alexandria database"}, "ground_state": {"method": "r²SCAN", "program": "dft", "energy_above_hull_meV_per_atom": 78, "magnetic_order": "ferromagnetic", "kind_of_order_is_decided_in_this_method": false}, "notes_on_the_results": {"notes": ["The plasma frequency is 0.51 eV along b, 0.30 at 8° from a and 0.27 at 8° from the normal to the ab plane, with a root mean square of 0.38.", "The resistivity times λ is 51.9 × 10⁻¹⁶ Ω m² along b, 105 along a and 151 normal to the ab plane, with a harmonic mean of 84.8.", "The mean plasma frequency is 0.00 eV for the majority spin and 0.38 eV for the minority spin, which add in squares. In these sums the two spins have 0.00 and 1.46 states per eV and atom. With one relaxation time, the current's spin polarisation is 100%, in favour of the minority spin.", "The remaining notes are on the crystal's structure and ground state.", "The crystal lies 78 meV per atom above another structure of this formula, one built by analogy with a form of Ca₃WO₆, in space group R-3.", "The magnetic order is undecided, since the lowest states are too close to rank with confidence.", "With an open 4f shell on Yb, the crystal may really have a gap: in our tests r²SCAN left none in NaYbS₂, to which HSE06 gave 2.2 eV.", "Spin–orbit coupling takes the ground state's density of states at the Fermi level from 1.23 to 1.62 per eV per atom. So large a change may come from a sharp peak, and is then unreliable."]}, "run_times": {"this_property": ["r²SCAN single point with band energies, 6 runs (10 atoms, 840 k-points, spin-polarised): from 44 s (bands at 418 k-points) to 90 s (bands at 320 k-points) on 16 vCPUs (Intel Xeon), summing to 7.2 min.", "BoltzTraP2, band interpolation and Boltzmann transport, 3 runs (10 atoms, 9 bands): from 5 s (150 irreducible k-points) to 8 s (1,098 irreducible k-points) on 4 vCPUs (AMD EPYC), summing to 19 s.", "Together these used 1.9 vCPU-hours."]}}